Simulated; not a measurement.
{"formula": "HfZrO4", "space_group": "Cmmm", "property": "refractive index and optical absorption", "method": {"name": "r²SCAN by independent particles, moved to HSE06's gap, without excitons, local fields, phonons or spin–orbit coupling", "program": "dft", "known_error": "In our tests on 54 crystals with direct gaps over 1.2 eV, it missed the refractive index measured below the gap by 3% on average, while Abbe numbers were about a quarter too high, and absorption near the edge was often only half the measured."}, "notes": ["The remaining notes are on the crystal's structure and ground state.", "The gap in r²SCAN is typically 20 to 30% too narrow, by our tests."], "caution": "The crystal's structure or ground state is in some doubt; see the notes after the results.", "values": {"refractive_index_at_long_wavelengths": 2.04, "electronic_permittivity": 4.16, "refractive_index_at_589_nm": 2.08, "refractive_index_at_589_nm_by_polarisation": {"along a": 2.04, "along b": 2.04, "along c": 2.15}, "birefringence_at_long_wavelengths": 0.109, "birefringence_at_589_nm": 0.114, "abbe_number": 39, "onset_of_direct_absorption_at_1_per_μm_eV": 5.95, "onset_above_band_gap_eV": 0.65, "onset_of_direct_absorption_at_10_per_μm_eV": 6.3, "direct_absorption_at_589_nm_per_μm": 0, "efficiency_of_an_ideal_solar_cell_0.5_μm_thick_by_direct_absorption_percent": 0.0}, "structure": {"cell": {"a": 6.856, "b": 6.871, "c": 3.239}, "sites": [["Hf", "2a", 0, 0, 0], ["Zr", "2c", 0.5, 0, 0.5], ["O", "4g", 0.3043, 0, 0], ["O", "4j", 0, 0.1935, 0.5]], "relaxed_in": "r²SCAN", "starting_structure": "a calculated one from the Materials Project"}, "ground_state": {"method": "r²SCAN", "program": "dft", "energy_above_hull_meV_per_atom": 52, "magnetic_order": "none"}, "notes_on_the_results": {"notes": ["Every transition is moved up by 1.10 eV, which makes the least direct gap 5.30 eV, as in HSE06. That is also its band gap.", "The transition across r²SCAN's least direct gap, at Γ, is forbidden or nearly so: its Kane energy 2|p|²/m is under 0.01 eV. The first transition at that point whose mean Kane energy is 1 eV or more lies 1.12 eV higher.", "Direct absorption that is under 1 per μm, but can still matter in a thick piece, begins at the least direct gap of 5.30 eV.", "Some polarisation reaches 1 per μm at 5.81 eV, and at 6.09 eV all of them do, a spread of 0.28 eV. By axis, it is first reached at 5.81 eV along a, 6.09 eV along b and 6.04 eV along c.", "Up to 12 eV, the mean ε₂, smoothed, has peaks of 5.5 at 6.5 eV, 6.7 at 7.2 eV, 4.8 at 10.6 eV and 5.5 at 11.2 eV.", "The onsets share the error of HSE06's gap. In our tests on crystals other than halides to which it gave 4 to 6 eV, HSE06 missed 14 measured band gaps by 0.4 eV on average, nearly always too narrow, and 28 edges of absorption by as much, either way.", "The remaining notes are on the crystal's structure and ground state.", "Another structure of this formula, one from the Materials Project in space group I4_1md, lies 15 meV per atom below the crystal."]}, "run_times": {"this_property": ["HSE06 single point (6 atoms, 64 k-points): 6 s on 16 vCPUs (AMD EPYC).", "r²SCAN single point with independent-particle optics, 2 runs (6 atoms, 192 k-points): 7 s (1 k-point for the optics, 21 empty bands) and 5.2 min (28 empty bands) on 4 vCPUs.", "Together these used 23 vCPU-minutes."]}}